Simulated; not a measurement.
{"formula": "Sr4RuO6", "space_group": "R-3c", "property": "Raman spectrum", "method": {"name": "harmonic modes at Γ, from force constants by displacements in r²SCAN", "program": "The DFT code, with our own scripts for the modes and their symmetries", "known_error": "In our tests on 11 magnets with a gap, ten of them with a U, half of 62 measured Raman lines were met within 1.2%, and nine in ten within 3.8%."}, "notes": ["Only a few kinds of bond are examined in naming a mode's motion, so it may also stretch others.", "Scattering by magnons is left out.", "The remaining notes are on the crystal's structure and ground state.", "r²SCAN can choose the wrong magnetic order, or give one to a crystal that really has none."], "caution": "The crystal's structure or ground state is in some doubt; see the notes after the results.", "values": {"lines_allowed_by_symmetry": 14, "strongest_line_cm-1": null, "strongest_line_percent_of_area": null, "strongest_line_efficiency_1e-9_per_cm_per_sr": null, "total_efficiency_1e-9_per_cm_per_sr": null, "lines": [{"frequency_cm-1": 85, "symmetry": "Eg", "kinetic_energy_and_motion": "Sr 88%"}, {"frequency_cm-1": 109, "symmetry": "A1g", "kinetic_energy_and_motion": "Sr 100%"}, {"frequency_cm-1": 115, "symmetry": "Eg", "kinetic_energy_and_motion": "Sr 99%"}, {"frequency_cm-1": 151, "symmetry": "Eg", "kinetic_energy_and_motion": "Sr 97%"}, {"frequency_cm-1": 166, "symmetry": "Eg", "kinetic_energy_and_motion": "Sr 94%"}, {"frequency_cm-1": 221, "symmetry": "A1g", "kinetic_energy_and_motion": "O 100%; turns RuO₆ groups"}, {"frequency_cm-1": 260, "symmetry": "Eg", "kinetic_energy_and_motion": "O 97%; turns RuO₆ groups"}, {"frequency_cm-1": 296, "symmetry": "Eg", "kinetic_energy_and_motion": "O 89%; turns RuO₆ groups"}, {"frequency_cm-1": 348, "symmetry": "Eg", "kinetic_energy_and_motion": "O 98%; bends RuO₆ groups"}, {"frequency_cm-1": 383, "symmetry": "Eg", "kinetic_energy_and_motion": "O 99%; stretches Ru–O antisymmetrically"}, {"frequency_cm-1": 398, "symmetry": "Eg", "kinetic_energy_and_motion": "O 98%; bends RuO₆ groups"}, {"frequency_cm-1": 455, "symmetry": "A1g", "kinetic_energy_and_motion": "O 100%; bends RuO₆ groups"}, {"frequency_cm-1": 475, "symmetry": "Eg", "kinetic_energy_and_motion": "O 97%; stretches Ru–O antisymmetrically"}, {"frequency_cm-1": 581, "symmetry": "A1g", "kinetic_energy_and_motion": "O 100%; stretches Ru–O symmetrically"}], "optical_modes_by_where_symmetry_allows_them": {"Raman": "4A1g + 10Eg", "infrared": "6A2u + 11Eu", "neither Raman nor infrared": "5A1u + 6A2g"}}, "structure": {"cell": {"a": 9.791, "c": 11.758}, "sites": [["Sr", "6a", 0, 0, 0.25], ["Sr", "18e", 0.3639, 0, 0.25], ["Ru", "6b", 0, 0, 0], ["O", "36f", 0.0275, 0.1842, 0.4018]], "relaxed_in": "r²SCAN", "starting_structure": "a calculated one from the Alexandria database"}, "ground_state": {"method": "r²SCAN", "program": "dft", "energy_above_hull_meV_per_atom": 0, "magnetic_order": "antiferromagnetic"}, "notes_on_the_results": {"notes": ["The lines' areas aren't calculated. The DFT code gives a magnet's only in a GGA, and in PBEsol without a U this one has no gap, or almost none.", "A separate calculation of its harmonic spectrum, by frozen waves, found no imaginary mode at its own wavevectors.", "The remaining notes are on the crystal's structure and ground state.", "Without a U, the gap in r²SCAN of a compound with moments on an open d shell can be several times too narrow.", "The ground state leaves out spin–orbit coupling, which is strong on Ru, and can change or remove the moments, and with them the order and any gap."]}, "run_times": {"this_property": ["r²SCAN finite-difference Γ-point phonons with their ground state (22 atoms, 128 k-points, spin-polarised): 11 min on 16 vCPUs (Intel Xeon 6975P-C).", "PBEsol single point (22 atoms, 32 k-points, spin-polarised): 12 s on 4 vCPUs (AMD EPYC).", "Together these used 2.9 vCPU-hours."]}}